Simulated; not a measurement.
{"material": "amorphous Si₈₂Al₁₈ oxynitride with 68% N", "nominal_atomic_percent": {"Al": 7.42, "N": 39.96, "O": 18.81, "Si": 33.81}, "how_its_cells_were_made": "The learned potential PET-MAD-S 1.6 cooled 6 melts of about 98 atoms (starting temperature 3700 to 4000 K) at 82 to 89 K/ps, with its pressure corrected to DFT's, to 45% of their starting temperature, and then to 300 K in a few ps. VASP, in r²SCAN+rVV10 without spin, then relaxed each glass's atoms and volume at 0 K. Springs kept the hot anions from pairing. So fast a quench leaves more disorder than a real glass has, and the composition may really crystallise or unmix.", "cell": "Number 5 of 6. One cell's values scatter about the glass's.", "atoms_in_the_cell": {"Al": 7, "N": 39, "O": 18, "Si": 33}, "structure": {"method": "A learned potential's quench, last relaxed in r²SCAN+rVV10 by our DFT code.", "cubic_cell_side_angstrom": 10.329, "positions_angstrom": {"Al": [[1.84, 3.29, 6.64], [7.05, 3.79, 9.31], [10.09, 0.99, 5.61], [1.47, 5.37, 0.65], [0.11, 6.71, 2.77], [3.05, 5.42, 8.73], [5.16, 9.7, 8.82]], "N": [[7.28, 9.25, 4.79], [0.43, 3.68, 7.84], [1.8, 1.79, 9.73], [5.77, 4.84, 5.35], [3.35, 7.04, 7.89], [3.06, 2.04, 7.27], [0.28, 5.1, 4.04], [3.01, 8.16, 0.14], [0.25, 0.74, 1.34], [9.59, 7.42, 4.25], [8.16, 4.53, 0.13], [4.02, 7.66, 2.36], [9.39, 9.85, 8.88], [6.52, 9.56, 7.56], [2.3, 9.72, 2.73], [9.31, 3.2, 2.67], [9.21, 8.81, 6.63], [5.71, 8.8, 0.04], [3.3, 6.07, 4.85], [7.15, 3.79, 7.49], [9.91, 5.87, 1.19], [0.52, 3.58, 0.49], [3.26, 9.75, 8.01], [4.18, 1.68, 2.77], [0.98, 0.17, 6.78], [1.8, 2.9, 2.68], [4.45, 0.94, 9.54], [3.39, 0.35, 5.17], [3.14, 4.8, 0.13], [9.94, 10.18, 4.12], [5.28, 9.88, 3.21], [5.73, 1.48, 6.2], [3.57, 3.18, 4.95], [5.55, 3.59, 0.03], [1.9, 6.47, 2.25], [3.04, 4.74, 7.0], [0.75, 6.2, 6.54], [4.35, 4.76, 2.71], [8.2, 0.95, 6.62]], "O": [[8.17, 10.08, 0.71], [6.82, 1.9, 8.96], [8.06, 7.52, 10.24], [7.04, 4.54, 2.97], [0.57, 2.59, 5.15], [9.23, 6.02, 8.61], [8.47, 5.7, 5.96], [6.29, 1.25, 1.11], [8.06, 3.37, 5.08], [9.37, 1.93, 9.59], [5.36, 6.23, 0.56], [0.47, 8.45, 1.91], [2.29, 8.28, 5.82], [1.31, 5.79, 9.19], [6.02, 6.95, 3.85], [7.28, 8.31, 2.23], [1.07, 8.34, 8.57], [6.94, 1.85, 3.44]], "Si": [[7.82, 3.19, 3.5], [9.93, 6.08, 5.25], [2.49, 9.8, 6.35], [8.8, 6.11, 10.19], [5.78, 1.09, 2.61], [9.04, 8.86, 4.89], [0.16, 9.3, 7.68], [7.29, 8.71, 0.67], [0.54, 9.95, 2.67], [0.26, 5.43, 7.99], [3.44, 3.12, 3.24], [5.85, 5.36, 3.71], [1.3, 2.13, 1.12], [8.2, 9.76, 7.69], [3.03, 1.13, 8.7], [9.39, 4.18, 1.23], [2.67, 8.28, 8.79], [9.44, 0.45, 0.0], [0.42, 3.48, 3.71], [4.05, 4.72, 5.66], [6.69, 0.03, 5.98], [0.42, 2.78, 9.26], [6.99, 2.11, 7.27], [3.65, 0.1, 3.48], [6.35, 8.54, 3.52], [2.49, 6.69, 6.36], [4.62, 7.71, 0.75], [5.59, 1.93, 10.16], [4.03, 1.76, 5.92], [3.34, 6.3, 3.15], [7.35, 4.55, 6.02], [2.33, 8.19, 1.79], [4.64, 4.78, 0.79]]}}, "density": {"method": "The volume that VASP's r²SCAN+rVV10 gave after the learned potential's quench.", "known_error": "It was 4% from the measured density (root mean square) in 45 oxide glasses and dense films.", "g_per_cm3": 2.94}, "thermal_conductivity": {"method": "Calculated by the harmonic theory of Allen and Feldman, in r²SCAN+rVV10 without spin, by our plane-wave PAW DFT code. That relaxed the cell's atoms again at its volume, to 0.003 eV/Å, and found its force constants by perturbation theory, at 500 eV and Γ. They were interpolated to 4×4×4 wavevectors, with the long-ranged forces of the Born charges. A mode's diffusivity sums its couplings to the others by the heat flux, and we gave that sum's delta function a Gaussian's standard deviation of 1.8 meV, which is four spacings of the lower half of the modes. The modes have Bose–Einstein statistics, and the structure is frozen at every temperature. Anharmonicity, the long free paths of sound waves, any electrons' heat and a film's interfaces are left out.", "known_error": "It usually reads low, and it failed its check on films. For about 55 bulk oxide glasses at room temperature, it gave a median 0.8 of the measured value, and 0.65 to 1.1 for eight in ten. About a quarter of those were measured as diffusivities, which we multiplied by our own heat capacities. For 19 oxide and nitride films the median was 0.8 too, but that range was 0.5 to 1.6, and it predicted the changes between one laboratory's films no better than assuming none. In–Zn and In–Ga–Zn oxides read 0.45 to 0.75, and no oxide of Hf or Zr could be checked. Other temperatures are nearly unchecked, and the cold values can be much lower still, as Si₃N₄'s was at 100 K.", "cautions": ["Some of these results are doubtful; see the notes after them."], "at_300_k_w_per_m_k": 1.32, "along_x_y_and_z_at_300_k_w_per_m_k": [1.3, 1.31, 1.36], "by_temperature_w_per_m_k": {"100 K": 0.5, "150 K": 0.794, "200 K": 1.02, "250 K": 1.19, "300 K": 1.32, "400 K": 1.5, "500 K": 1.6, "600 K": 1.67}, "notes_on_the_results": {"cautions": ["In this cell, halving or doubling the Gaussian changes the value at 100 K by 16%."]}}, "dielectric_response": {"method": "Perturbation theory in r²SCAN+rVV10 by our DFT code, on a shifted 2×2×2 mesh, with the ions' part from the harmonic modes at Γ. One soft mode can dominate that part in a cell.", "known_error": "These weren't themselves checked against measurements. In 356 oxide cells both constants were a median 2% above those of a method in VASP, whose static constant erred by about 25% against measured oxides. That one was 1.6 to 1.8 times too high for five of nine films with much La or Zr, and only 0.4 to 0.6 of the four highest measured constants, those of Nb₂O₅, SrTa₂O₆, LaLuO₃ and a bismuth borate.", "electronic_dielectric_constant": 3.58, "static_dielectric_constant": 7.45, "mean_born_charges_e": {"Al": 2.78, "N": -2.32, "O": -1.97, "Si": 3.22}}, "run_times": ["r²SCAN+rVV10 relaxation, perturbation theory with a field and Allen–Feldman sums in our DFT code (97 atoms): 367 s on 16 vCPUs (AMD EPYC)."]}